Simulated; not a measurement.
{"formula": "Cd4SeS3", "space_group": "R3m", "property": "Bader charges", "method": {"name": "r²SCAN+rVV10, with Bader's analysis of the density", "program": "our DFT code", "known_error": "In our tests on over 100 crystals, our DFT code's and VASP's mean charges of an element differed by 0.01 e in the median, and by about 0.3 e at most, in perchlorates, where our DFT code's match a calculation with all the electrons."}, "notes": ["Sites are numbered by element in the order of the structure's list, and are given only where an element's atoms differ by 0.05 e or more.", "A Bader charge is not an oxidation state: in a salt it's usually smaller, and in an alloy it also counts how the atoms share the space.", "Our own script averages the atoms' charges, and gives any maximum of the density on a bond between two like atoms of a non-metal or metalloid to those atoms.", "The remaining notes are on the crystal's structure and ground state.", "The gap in r²SCAN+rVV10 is typically 20 to 30% too narrow, by our tests."], "caution": "The crystal's structure or ground state is in some doubt; see the notes after the results.", "values": {"mean_charges_e": {"Cd": 0.9, "Se": -0.81, "S": -0.93}, "charges_of_unlike_sites_e": {"Cd1": 0.83, "Cd2": 0.91, "Cd3": 0.93, "Cd4": 0.93}, "mean_basin_volumes_Å3": {"Cd": 20.9, "Se": 33.3, "S": 29.9}}, "structure": {"cell": {"a": 4.179, "c": 40.997}, "sites": [["Cd", "3a", 0, 0, 0], ["Cd", "3a", 0, 0, 0.2447], ["Cd", "3a", 0, 0, 0.4964], ["Cd", "3a", 0, 0, 0.7481], ["Se", "3a", 0, 0, 0.3091], ["S", "3a", 0, 0, 0.0617], ["S", "3a", 0, 0, 0.5582], ["S", "3a", 0, 0, 0.8099]], "relaxed_in": "r²SCAN+rVV10", "starting_structure": "a calculated one from the Alexandria database"}, "ground_state": {"method": "r²SCAN+rVV10", "program": "our DFT code", "energy_above_hull_meV_per_atom": 7, "magnetic_order": "none"}, "notes_on_the_results": {"notes": ["The remaining notes are on the crystal's structure and ground state.", "Another structure of this formula, one from Alexandria in space group Pmn2_1, lies 5 meV per atom below the crystal."]}, "run_times": {"this_property": ["Our DFT code, r²SCAN+rVV10 single point with Bader charges (8 atoms, 196 k-points): 35 s on 4 vCPUs (AMD EPYC)."]}}